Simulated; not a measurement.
{"series": "Ions by the loss of CO from Fe(C4H6)(CO)ₙ, in the gas", "what_changes": "the number of CO ligands, n", "about": "These values are gathered from the members' own records, and the series may have further members that aren't given here. A pair of members is compared in the methods that have both. The methods disagree on it if two put it in opposite orders, each by more than any stated margin, and it's otherwise too close to tell if one is within that margin. Signs are counted likewise. A percentage is null where the mean size is within the margin. Agreement between methods doesn't show that they're right.", "quantities": [{"quantity": "the threshold at 0 K of dissociative ionisation, in eV", "methods_and_checks": ["A threshold is the least energy that an electron has to bring for the parts at rest, with no barrier or resonance calculated, and a negative one means that the step gives out energy. Single points in PySCF, in a triple-zeta basis with diffuse functions (quadruple zeta for CCSD(T)), on ωB97X-D3(BJ) structures, with a shared spin–orbit shift and, unless the value is vertical, zero-point energy. A member may never have been made. Each ion has the lowest form that any start reached. Other isomers weren't searched for, and may lie lower. The check that follows covers only the members that are marked as within it. On 16 measured thresholds of dissociative ionisation (of halomethanes, three hydrides and three carbonyls), ωB97M-V is off by a mean of 0.25 eV (2.1%), which passes the limit of 3% that was set beforehand, as do its trends."], "members": [{"member": "e⁻ + Fe(C4H6)(CO) → Fe(C4H6)⁺ + CO + 2 e⁻", "note": "ωB97M-V is 0.60 eV from CCSD(T) for this value, so the main value is unsure. CCSD(T) is unsure, since its triples move it by 0.82 eV for this value. Its own record has more doubts.", "ωB97M-V": 7.74, "PBE0-D3(BJ)": 8.14, "r²SCAN-D4": 8.8, "B2GP-PLYP-D3(BJ)": 8.36, "CCSD(T)": 8.34}, {"member": "e⁻ + Fe(C4H6)(CO)2 → Fe(C4H6)(CO)⁺ + CO + 2 e⁻", "note": "The methods disagree on the spin of Fe(C4H6)(CO)2: the singlet is lower in r²SCAN-D4 and B2GP-PLYP-D3(BJ), by up to 0.87 eV. The relaxed Fe(C4H6)(CO)2 is taken as the triplet in every method. In the reference determinant of B2GP-PLYP-D3(BJ), Fe(C4H6)(CO)2 is a mixture of spins (⟨S²⟩ is 2.71, against 2.00 for a pure triplet), which makes B2GP-PLYP-D3(BJ) less sure.", "ωB97M-V": 7.46, "PBE0-D3(BJ)": 7.77, "r²SCAN-D4": 8.48, "B2GP-PLYP-D3(BJ)": 7.69}, {"member": "e⁻ + Fe(C4H6)(CO)3 → Fe(C4H6)(CO)2⁺ + CO + 2 e⁻", "note": "ωB97M-V lies 0.34 eV outside the other functionals' range for this value, so the main value is unsure. In smaller compounds of transition metals where it did so, CCSD(T) usually lay towards the others. The double hybrid lies 0.64 eV outside the other functionals' range for this value. Either side may be wrong, as where one determinant describes a species badly. Its own record has more doubts.", "ωB97M-V": 8.22, "PBE0-D3(BJ)": 8.56, "r²SCAN-D4": 9.18, "B2GP-PLYP-D3(BJ)": 9.82}], "agreement": {"margin": 0.05, "all methods": {"on_each_member's_sign": {"agree": 3, "disagree": 0}, "on_each_pair's_order": {"agree": 3, "disagree": 0}}, "PBE0-D3(BJ) against ωB97M-V": {"on_each_member's_sign": {"agree": 3, "disagree": 0}, "on_each_pair's_order": {"agree": 3, "disagree": 0}, "mean_difference": 0.35, "mean_absolute_difference_as_percent_of_the_mean_size": 4.5, "mean_absolute_difference_in_changes_between_members_as_percent_of_their_mean_size": 11.8}, "r²SCAN-D4 against ωB97M-V": {"on_each_member's_sign": {"agree": 3, "disagree": 0}, "on_each_pair's_order": {"agree": 3, "disagree": 0}, "mean_difference": 1.01, "mean_absolute_difference_as_percent_of_the_mean_size": 13.0, "mean_absolute_difference_in_changes_between_members_as_percent_of_their_mean_size": 13.2}, "B2GP-PLYP-D3(BJ) against ωB97M-V": {"on_each_member's_sign": {"agree": 3, "disagree": 0}, "on_each_pair's_order": {"agree": 3, "disagree": 0}, "mean_difference": 0.817, "mean_absolute_difference_as_percent_of_the_mean_size": 10.5, "mean_absolute_difference_in_changes_between_members_as_percent_of_their_mean_size": 180.3}}}, {"quantity": "the threshold at 0 K of dissociative attachment, with the electron on what remains, in eV", "methods_and_checks": ["A threshold is the least energy that an electron has to bring for the parts at rest, with no barrier or resonance calculated, and a negative one means that the step gives out energy. Single points in PySCF, in a triple-zeta basis with diffuse functions (quadruple zeta for CCSD(T)), on ωB97X-D3(BJ) structures, with a shared spin–orbit shift and, unless the value is vertical, zero-point energy. A member may never have been made. Each ion has the lowest form that any start reached. Other isomers weren't searched for, and may lie lower. Thresholds of attachment aren't checked against measurements."], "members": [{"member": "e⁻ + Fe(C4H6)(CO) → Fe(C4H6)⁻ + CO", "note": "The methods disagree on the spin of Fe(C4H6)⁻: the sextet is lower in B2GP-PLYP-D3(BJ), by up to 0.07 eV. The relaxed Fe(C4H6)⁻ is taken as the quartet in every method. ωB97M-V is 0.38 eV from CCSD(T) for this value, so the main value is unsure. Its own record has more doubts.", "ωB97M-V": 0.88, "PBE0-D3(BJ)": 1.17, "r²SCAN-D4": 1.66, "B2GP-PLYP-D3(BJ)": 1.53, "CCSD(T)": 1.27}, {"member": "e⁻ + Fe(C4H6)(CO)2 → Fe(C4H6)(CO)⁻ + CO", "note": "The methods disagree on the spin of Fe(C4H6)(CO)2: the singlet is lower in r²SCAN-D4 and B2GP-PLYP-D3(BJ), by up to 0.87 eV. The relaxed Fe(C4H6)(CO)2 is taken as the triplet in every method. In the reference determinant of B2GP-PLYP-D3(BJ), Fe(C4H6)(CO)2 is a mixture of spins (⟨S²⟩ is 2.71, against 2.00 for a pure triplet), which makes B2GP-PLYP-D3(BJ) less sure. Its own record has more doubts.", "ωB97M-V": 0.29, "PBE0-D3(BJ)": 0.33, "r²SCAN-D4": 0.58, "B2GP-PLYP-D3(BJ)": 0.99}, {"member": "e⁻ + Fe(C4H6)(CO)3 → Fe(C4H6)(CO)2⁻ + CO", "note": "The double hybrid lies 1.27 eV outside the other functionals' range for this value. Either side may be wrong, as where one determinant describes a species badly. In the reference determinant of B2GP-PLYP-D3(BJ), Fe(C4H6)(CO)2⁻ is a mixture of spins (⟨S²⟩ is 1.82, against 0.75 for a pure doublet), which makes B2GP-PLYP-D3(BJ) less sure.", "ωB97M-V": 0.06, "PBE0-D3(BJ)": 0.12, "r²SCAN-D4": 0.23, "B2GP-PLYP-D3(BJ)": 1.49}], "agreement": {"margin": 0.05, "all methods": {"on_each_member's_sign": {"agree": 3, "disagree": 0}, "on_each_pair's_order": {"agree": 1, "disagree": 1, "too_close_to_tell": 1}}, "PBE0-D3(BJ) against ωB97M-V": {"on_each_member's_sign": {"agree": 3, "disagree": 0}, "on_each_pair's_order": {"agree": 3, "disagree": 0}, "mean_difference": 0.13, "mean_absolute_difference_as_percent_of_the_mean_size": 31.7, "mean_absolute_difference_in_changes_between_members_as_percent_of_their_mean_size": 30.5}, "r²SCAN-D4 against ωB97M-V": {"on_each_member's_sign": {"agree": 3, "disagree": 0}, "on_each_pair's_order": {"agree": 3, "disagree": 0}, "mean_difference": 0.413, "mean_absolute_difference_as_percent_of_the_mean_size": 100.8, "mean_absolute_difference_in_changes_between_members_as_percent_of_their_mean_size": 74.4}, "B2GP-PLYP-D3(BJ) against ωB97M-V": {"on_each_member's_sign": {"agree": 3, "disagree": 0}, "on_each_pair's_order": {"agree": 1, "disagree": 1, "too_close_to_tell": 1}, "mean_difference": 0.927, "mean_absolute_difference_as_percent_of_the_mean_size": 226.0, "mean_absolute_difference_in_changes_between_members_as_percent_of_their_mean_size": 95.1}}}]}